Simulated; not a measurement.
{"formula": "Ba3InRhO6", "space_group": "R-3c", "property": "band gap", "method": {"name": "HSE06, without phonons or spin–orbit coupling, but for the values that name the coupling", "program": "dft"}, "notes": ["If this gap lies between the filled and the empty d levels of Rh, excitations within that shell can absorb light far below it.", "Coordinates of k are in the reciprocal axes of the conventional cell."], "structure": {"cell": {"a": 10.16, "c": 11.635}, "sites": [["Ba", "18e", 0.3678, 0, 0.25], ["In", "6a", 0, 0, 0.25], ["Rh", "6b", 0, 0, 0], ["O", "36f", 0.018, 0.1647, 0.3843]], "relaxed_in": "r²SCAN", "starting_structure": "a guess, made by putting other elements into another crystal's structure, and relaxing or resizing it with learned potentials"}, "values": {"band_gap_eV": 3.42, "gap_type": "indirect", "valence_top_at": "zone-boundary point k = (0.5, 0.5, 0)", "conduction_bottom_at": "Γ", "least_direct_gap_eV": 3.58, "least_direct_gap_at": "Γ", "band_gap_with_spin_orbit_eV": 3.38}, "ground_state": {"method": "r²SCAN", "program": "dft", "energy_above_hull_meV_per_atom": 0, "band_gap_eV": 2.3, "magnetic_order": "none"}, "notes_on_the_results": {"notes": ["The gap with spin–orbit coupling is HSE06's, less the 0.04 eV that the coupling takes from the gap in r²SCAN on this structure."], "on_the_method": {"known_error": "In our tests on 13 compounds of Ru, Rh or Os without moments, to which it gave under 2.3 eV, HSE06's gap was always wider than the measured one, by 0.35 eV on average."}}, "run_times": {"this_property": ["HSE06 single point (22 atoms, 32 k-points): 26 s on 16 vCPUs (AMD EPYC).", "r²SCAN+SOC single point with band energies (22 atoms, 32 k-points, with a search for the band edges over many further k-points): 18 s on 16 vCPUs (AMD EPYC).", "Together these used 12 vCPU-minutes.", "Of these, the runs added for a study of the band edges with spin–orbit coupling (methods run: r²SCAN+SOC) used 4.8 vCPU-minutes.", "A calculation may also rest on runs that weren't added for it."]}}